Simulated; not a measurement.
{"formula": "YNi4Pt8", "space_group": "I4/mmm", "property": "electric field gradients and quadrupole couplings", "method": {"name": "r²SCAN", "program": "our DFT code", "known_error": "These runs use our DFT code's usual PAW data, as the ground state did."}, "notes": ["The gradients are for atoms at rest. Vzz is the tensor's principal value of largest size. A coupling is the size of eQVzz/h, for the isotope's tabulated quadrupole moment Q (Stone, IAEA, INDC(NDS)-0833, 2021). A site's number counts its element's sites in the structure's order.", "Spin–orbit coupling is left out, which can move the gradients at and beside Pt. In our tests it moved some heavy elements' by next to nothing, and Bi's in Bi₂Se₃ by over half.", "The gradients are those of the magnetic state, whose order, uneven filling of the orbitals or slight distortion can give a site a gradient or an asymmetry that the structure's symmetry forbids. Where it makes a site's atoms differ, the largest is given. An NQR line leaves out the hyperfine field of that order, which would split it.", "The remaining notes are on the crystal's structure and ground state.", "r²SCAN can give a metal moments that are too large, or that the real one lacks, and can choose the wrong order."], "caution": "Some of these results are doubtful; see the notes after them.", "values": {"sites": {"Y": {"Vzz_1e21_V_per_m2": 1.69, "asymmetry": 0.0}, "Ni": {"Vzz_1e21_V_per_m2": -4.23, "asymmetry": 0.15, "isotope": "61Ni", "quadrupole_coupling_size_MHz": 16.6, "highest_NQR_line_MHz": 8.31}, "Pt1": {"Vzz_1e21_V_per_m2": -2.19, "asymmetry": 0.13, "Vzz_axis": "at right angles to c"}, "Pt2": {"Vzz_1e21_V_per_m2": 4.19, "asymmetry": 0.64, "Vzz_axis": "at right angles to c"}}}, "structure": {"cell": {"a": 8.755, "c": 5.057}, "sites": [["Y", "2a", 0, 0, 0], ["Ni", "8f", 0.25, 0.25, 0.25], ["Pt", "8i", 0.3407, 0, 0], ["Pt", "8j", 0.2793, 0.5, 0]], "relaxed_in": "r²SCAN", "starting_structure": "a calculated one from the Alexandria database"}, "ground_state": {"method": "r²SCAN", "program": "our DFT code", "energy_above_hull_meV_per_atom": 53, "magnetic_order": "ferromagnetic"}, "notes_on_the_results": {"notes": ["By Löwdin's projections in our DFT code, Pt1's d orbitals hold 9.06 electrons, and dxy + dx²−y² − (dxz + dyz)/2 − dz² is +0.10, with z along the axis of Vzz; Pt2's d orbitals hold 9.02 electrons, and dxy + dx²−y² − (dxz + dyz)/2 − dz² is −0.04, with z along the axis of Vzz. These counts move charge from anions to cations, so they compare only between sites with like neighbours, and to about 0.03 electron. A positive imbalance makes Vzz more positive, but uneven p orbitals, which aren't counted, often outweigh it.", "The gradient at Pt1 and Pt2 is what is left of large parts that cancel.", "The gradient at Ni is less sure than the known error says. In our repeats of gradients over 0.3 × 10²¹ V/m² that passed our other checks, our DFT code's and VASP's sizes differed by over a quarter at 17 of 48 sites of Ni, against 4% of the sites of most other elements.", "At Y and Ni, a coarser mesh of k-points may change the gradient by up to a quarter, or by 0.04 × 10²¹ V/m² where it is small.", "We haven't compared a gradient at Pt1 and Pt2 with measurement, so the known error doesn't cover it."]}, "run_times": {"this_property": ["Our DFT code, r²SCAN single point with electric field gradients (13 atoms, 1,215 k-points, spin-polarised): 1.9 min on 16 vCPUs (Intel Xeon).", "Our DFT code, r²SCAN single point with electric field gradients on a coarser k-mesh as a check (13 atoms, 500 k-points, spin-polarised): 3.7 min on 4 vCPUs (Intel Xeon).", "Our DFT code, r²SCAN single point (13 atoms, 640 k-points, spin-polarised): 37 s on 16 vCPUs (AMD EPYC).", "Together these used 54 vCPU-minutes."]}}